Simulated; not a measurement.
{"formula": "Cu2InBS4", "space_group": "I-4", "property": "quasiparticle band gap", "method": {"name": "G₀W₀ from r²SCAN with the DFT code's correction for the incomplete basis, without phonons or spin–orbit coupling, but for the values that name the coupling", "program": "The DFT code, with the basis correction from", "known_error": "In our tests on 40 compounds of Cu, G₀W₀ from r²SCAN with the basis correction and the self-energy's diagonal alone missed 26 measured band gaps by 0.3 eV on average (by 14% in the median) and by 0.8 at worst, and was too wide in 6 and too narrow in 20. It lay from 0.19 eV below to 0.78 eV above the 14 measured optical gaps, which excitons can lower, and differed from them by 7% in the median. Spin–orbit coupling was included in those tests."}, "notes": ["For the gap with spin–orbit coupling, each band edge is moved as the coupling moves it in r²SCAN.", "Coordinates of k are in the reciprocal axes of the conventional cell."], "caution": "Some of these results are doubtful; see the notes after them.", "structure": {"cell": {"a": 5.22, "c": 10.256}, "sites": [["Cu", "2a", 0, 0, 0], ["Cu", "2c", 0, 0.5, 0.25], ["In", "2b", 0, 0, 0.5], ["B", "2d", 0, 0.5, 0.75], ["S", "8g", 0.2027, 0.2654, 0.8564]], "relaxed_in": "r²SCAN", "starting_structure": "a calculated one, made by putting other elements into a structure from the Materials Project or the Crystallography Open Database and relaxing it with the learned potential PET-OMat"}, "values": {"band_gap_eV": 2.43, "gap_type": "direct, or nearly so", "valence_top_at": "Γ", "conduction_bottom_at": "Γ", "least_direct_gap_eV": 2.43, "numerical_error_eV": 0.25, "quasiparticle_weight_at_valence_top": 0.71, "quasiparticle_weight_at_conduction_bottom": 0.79, "gap_between_the_same_states_in_r²SCAN_eV": 1.59, "gap_between_the_same_states_with_bare_exchange_eV": 11.1, "band_gap_with_spin_orbit_eV": 2.4, "least_direct_gap_with_spin_orbit_eV": 2.4}, "ground_state": {"method": "r²SCAN", "program": "dft", "energy_above_hull_meV_per_atom": 27, "band_gap_eV": 1.56, "magnetic_order": "none"}, "notes_on_the_results": {"notes": ["Other k-points, in another valley or along a flat band, lie so near an edge in energy that whether the gap is direct is too close to tell. Taken at face value, the valence band is about as high at a point near k = (0.02, 0.55, 0) as at Γ.", "In r²SCAN the valence-band top is at a point near k = (0.02, 0.55, 0), where G₀W₀'s band is too near its own top to tell which is higher.", "On 32 k-points, with the screening and the empty bands cut off at 100 eV, G₀W₀'s gap is an unconverged 1.96 eV between the final edge states. Extrapolating the mesh, from 16 and 32 points, changes that by +0.05 eV. The DFT code's own correction for the incomplete basis, taken from two further runs on that finer mesh, one without it and one with it and with the program's own choice of bands and screening cutoff, changes it by +0.42 eV. The numerical error is about ±0.25 eV, mostly from the basis. The basis's share of that error isn't measured for this crystal, but is taken as 40% of the correction, and at least 0.25 eV.", "The compact d levels of Cu converge very slowly with the basis in GW, so where they form a band edge, the gap rests on the DFT code's correction for that basis, and may be off by a few tenths of an eV.", "Spin–orbit coupling changes r²SCAN's gap by under 0.02 eV.", "As is usual, this G₀W₀ takes only the self-energy's diagonal, and linearises the quasiparticle equation. The weights Z are from the runs without the basis correction.", "The DFT code gives the quasiparticle levels and their correction for the basis, and our own scripts extrapolate them in k-points and interpolate them onto a denser mesh of k-points."]}, "run_times": {"this_property": ["G₀W₀@r²SCAN quasiparticle energies with their ground state, 2 runs (8 atoms, 356 bands, 100 eV screening cutoff): 14 s (16 k-points) and 20 s (32 k-points) on 4 vCPUs (AMD EPYC).", "r²SCAN single point with band energies, 2 runs (8 atoms, 75 k-points): 6 s (bands at 2 k-points) and 7 s (bands at 5 k-points) on 4 vCPUs (AMD EPYC).", "G₀W₀@r²SCAN quasiparticle energies without the basis correction, with their ground state (8 atoms, 32 k-points, 356 bands, 100 eV screening cutoff): 17 s on 4 vCPUs (AMD EPYC).", "G₀W₀@r²SCAN quasiparticle energies with the basis correction, with their ground state (8 atoms, 32 k-points, 230 bands, 101 eV screening cutoff): 16 s on 4 vCPUs (AMD EPYC).", "r²SCAN+SOC single point with band energies (8 atoms, 75 k-points, with a search for the band edges over many further k-points): 11 s on 16 vCPUs (AMD EPYC).", "Together these used 8.3 vCPU-minutes."]}}